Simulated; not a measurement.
{"formula": "Nb3TeI3Cl4", "space_group": "P3m1", "property": "band gap", "method": {"name": "HSE06, without phonons or spin–orbit coupling, but for the values that name the coupling", "program": "dft", "known_error": "We have no test on such crystals, and in our tests on other compounds of early transition metals HSE06 was usually wider than the measured gap, mostly an edge of absorption, by 0.4 to 1.0 eV."}, "notes": ["The change that spin–orbit coupling makes to the gap is from HSE06 made self-consistent with it."], "structure": {"cell": {"a": 7.335, "c": 6.597}, "sites": [["Nb", "3d", 0.1333, 0.8667, 0], ["Te", "1a", 0, 0, 0.3164], ["I", "3d", 0.5024, 0.4976, 0.2416], ["Cl", "1b", "1/3", "2/3", 0.8132], ["Cl", "3d", 0.8387, 0.1613, 0.7667]], "relaxed_in": "r²SCAN+rVV10", "starting_structure": "a calculated one, made by putting other elements into a structure from the Materials Project or the Crystallography Open Database and relaxing it with the learned potential PET-OMat"}, "values": {"band_gap_eV": 1.57, "gap_type": "indirect, but nearly direct", "valence_top_at": "Γ", "conduction_bottom_at": "M", "least_direct_gap_eV": 1.59, "least_direct_gap_at": "M", "band_gap_with_spin_orbit_eV": 1.44, "gap_type_with_spin_orbit": "indirect", "least_direct_gap_with_spin_orbit_eV": 1.5}, "ground_state": {"method": "r²SCAN+rVV10", "program": "dft", "energy_above_hull_meV_per_atom": 47, "band_gap_eV": 0.96, "band_gap_with_spin_orbit_eV": 0.91, "magnetic_order": "none"}, "run_times": {"this_property": ["HSE06 single point with band energies, 2 runs (11 atoms): 20 s (18 k-points, bands at 1 k-point) and 2.0 min (4×4×4 k-mesh, bands at 7 k-points) on 16 vCPUs (Intel Xeon).", "HSE06+SOC single point with band energies (11 atoms, 18 k-points, bands at 1 k-point): 94 s on 16 vCPUs (Intel Xeon).", "Together these used 62 vCPU-minutes."]}}